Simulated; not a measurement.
{"formula": "ZrZn5", "space_group": "P6/mmm", "property": "plasma frequency and Fermi velocity", "method": {"name": "r²SCAN", "program": "The DFT code and BoltzTraP2 26.3.1", "known_error": "In our tests on 28 metals, its plasma frequencies missed the measured ones by 13% in the median and were mostly too high, most of all in the magnets Fe and FeSn, at 1.7 and 2.6 times the measured."}, "notes": ["BoltzTraP2 interpolated the bands from 1105 irreducible k-points. The sums over the Fermi surface are at 300 K, without spin–orbit coupling. The plasma frequency is Drude's, unscreened. All electrons are taken to have one mean free path λ, which isn't calculated. Correlations that make electrons heavier are left out."], "structure": {"cell": {"a": 5.121, "c": 4.059}, "sites": [["Zr", "1a", 0, 0, 0], ["Zn", "2c", "1/3", "2/3", 0], ["Zn", "3g", 0.5, 0, 0.5]], "relaxed_in": "r²SCAN", "starting_structure": "a calculated one from the Alexandria database"}, "values": {"plasma_frequency_eV": 3.41, "rms_fermi_velocity_1e5_m_per_s": 4.5, "resistivity_times_mean_free_path_1e-16_ohm_m2": 22.7, "lowest_plasma_frequency_eV": 3.33, "highest_plasma_frequency_eV": 3.44, "resistivity_times_mean_free_path_along_best_axis_1e-16_ohm_m2": 21.7, "resistivity_times_mean_free_path_along_worst_axis_1e-16_ohm_m2": 25.0}, "ground_state": {"method": "r²SCAN", "program": "dft", "energy_above_hull_meV_per_atom": 60, "magnetic_order": "none"}, "notes_on_the_results": {"notes": ["The plasma frequency is 3.44 eV in the ab plane and 3.33 along c, with a root mean square of 3.41. On their own k-mesh, these sums have 0.34 states per eV and atom at the Fermi level.", "The resistivity times λ is 21.7 × 10⁻¹⁶ Ω m² in the ab plane and 25.0 along c, with a harmonic mean of 22.7."]}, "run_times": {"this_property": ["r²SCAN single point with band energies, 5 runs (6 atoms, 640 k-points): from 11 s (bands at 84 k-points) to 27 s (bands at 320 k-points) on 4 vCPUs (Intel Xeon), summing to 1.7 min.", "r²SCAN single point with band energies, 2 runs (6 atoms, 640 k-points): 8 s (bands at 444 k-points) and 13 s (bands at 1,105 k-points) on 16 vCPUs (Intel Xeon).", "BoltzTraP2, band interpolation and Boltzmann transport, 4 runs (6 atoms): from 5 s (3 bands, 189 irreducible k-points) to 13 s (3 bands, 1,105 irreducible k-points) on 4 vCPUs (AMD EPYC), summing to 30 s.", "Together these used 14 vCPU-minutes."]}}